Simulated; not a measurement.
{"material": "amorphous SiO₂/largely crystalline HfO₂ with an oxide layer of 75% Ti and 25% V", "family": "dipole layers between amorphous silica and largely crystalline hafnia", "design": {"dopant": "V", "codopant": "Ti", "share": 75}, "added_cations_1e14_per_cm2": {"Ti": 5.44, "V": 1.81}, "method": "Learned potentials made this structure. NEP89 quenched the two films, and PET-MAD relaxed them, and then, with every mass set to 25 u, melted the middle of the stack at 5000 K, held it at 3200 K for 4.5 ps, cooled it to 1400 K in 9 ps and then to 100 K, and relaxed it. r²SCAN in our DFT code at 500 eV (PAW, Γ point, dipole correction) then relaxed it for up to 12 steps, towards 0.12 eV/Å. Atoms tagged 0 stayed where the potentials put them, and those tagged 2 moved as one body. The undoped stacks' and crystalline oxides' values were calculated beforehand in our DFT code, with the same PAW files. A threshold shift is the vacuum step of a blank, which is the same stack with a layer of HfO₂, less this stack's.", "check_against_measurements": {"summary": "This method missed its check against measured shifts twice. At first, against the stack with no layer, only three of La, Al, Y, Mg and Sc had the right sign, where four were asked. The blank was brought in after that, and Ti, Ta, Sr and three lanthanides were tried, the last with Y standing in for them in the melt. Differences between layers were then 0.32 V off (root mean square), where 0.25 was allowed and predicting no change gives 0.44. Against the blank, ten of the 11 shifts were too negative, and two of the three measured as positive weren't reproduced. The most negative shift was about twice the largest reported for it, and for the four new elements with negative measured shifts, differences were no better than predicting none. So the check supports a large change's direction, and not its size. Most measured doses are unknown, and two values are inferred from abstracts. The other elements, and the gap, thickness and energy, are unchecked.", "properties": {"threshold shift": {"bar": "missed, with differences between layers 0.32 V off, where 0.25 was allowed and predicting no change gives 0.44, and two of three measured positive shifts not reproduced", "least_change_taken_as_resolved": "0.75 V"}}}, "limits": "There is no silicon channel, gate metal or fixed charge, and the layer was put at the interface by hand. The potentials have no explicit long-range electrostatics. PET-MAD's energies favour large dipoles more than r²SCAN's do, so it probably exaggerates differences between layers. The slab's free faces can set its gap. The melt's height is fixed by an assumed volume for each oxide, which the added thickness mostly repeats.", "zero_of_the_shifts": "The blank only adds HfO₂ to HfO₂, which should shift nothing, yet its vacuum step lies 0.26 ± 0.05 V from that of the stack with no layer, for an unknown cause. So the zero of these shifts is unsure by about that much, and those from the blank were mostly more negative than the measured ones. This layer's mean shift is negative from the blank and positive from the stack with no layer, so the calculation doesn't show which way it moves a threshold.", "cells": 126, "threshold_shift_V": {"mean": -0.18, "standard_error": 0.066}, "added_thickness_angstrom": {"mean": 2.773, "standard_error": 0.023}, "slab_gap_r2SCAN_plus_HSE06_opening_eV": {"mean": 3.489, "standard_error": 0.043}, "energy_per_cation_from_crystalline_oxide_eV": {"mean": 0.07, "standard_error": 0.031}, "single_cells_shifts_V": [0.79, -0.34, -0.52, -1.56, 0.16, 0.39, -1.03, -0.69, -1.96, -0.09, 0.35, -0.08, -0.29, 0.15, 1.51, -0.36, -0.04, 0.03, 0.54, 1.14, -0.95, -0.26, -0.37, 0.18, 0.45, 0.81, 0.03, -0.6, -0.2, 0.84, 0.59, -1.48, -1.65, 0.15, -0.23, -1.19, -0.47, 0.77, -0.84, -0.7, 0.08, -0.06, 0.23, -0.26, -0.83, -0.46, 0.14, 0.78, 0.65, 0.17, 0.41, -0.5, -0.28, 0.56, -0.39, 0.73, -0.07, 0.35, -1.24, -0.46, -1.49, -0.09, -0.0, -0.18, 0.01, -0.95, -0.38, -0.6, -0.56, -0.48, -0.1, 1.55, -1.16, -0.09, -0.39, 0.41, -0.39, -0.65, 0.38, -0.97, 0.95, -0.32, -0.69, -0.49, -0.48, -2.69, 1.4, -1.29, -0.54, -0.03, 0.28, -0.39, -0.7, 0.83, 0.45, -0.18, -1.65, -0.36, -1.18, -0.22, -1.38, 0.21, 0.01, 0.58, 0.18, -0.23, 0.89, -0.07, 0.41, -0.68, 0.6, 0.42, -0.68, 0.12, -0.09, -1.33, -0.87, -1.51, 0.55, 0.22, -0.14, -0.48, 0.0, 0.64, 1.42, -0.66], "report": "Means over 126 cells, each ± its standard error. Learned potentials melted, quenched and relaxed them, and r²SCAN relaxed their middles further.\nLeft out: 2 because the gap was under 0.2 eV.\nThreshold shift from the blank: −0.18 ± 0.07 V. Single cells scatter by 0.74 V, with quartiles of −0.59, −0.16 and +0.33 V.\nThat is a dipole of −0.07 ± 0.02 D for each added cation, counted positive where the hafnia's side is positive.\nFrom the stack with no layer, the shift would be +0.10 ± 0.07 V. The check against measurements didn't settle which zero is better. The two zeros give opposite signs here.\nFormal ionic charges on the same atoms, with no electronic screening, would give −0.86 ± 0.37 V from the blank.\nIn 4 of the cells, HSE06 at fixed atoms moves the shift by −0.04 ± 0.02 V. That isn't included.\nMeasured with Ti alone, in other stacks: about +0.25 V for 1 nm of its oxide (Maeng et al., Applied Physics Letters 96, 082905, 2010).\nNo measured shift was compared for V.\nTi: effective coordination number 4.3, with Ti–O bonds of 1.86 Å. Of its oxygens, 29% also bind Si and 56% Hf. Its depths have a standard deviation of 1.8 Å.\nV: effective coordination number 3.9, with V–O bonds of 1.72 Å. Of its oxygens, 18% also bind Si and 50% Hf. Its depths have a standard deviation of 1.7 Å.\nAgainst the stack with no layer, Si–O–Si bridges change by −1.0 ± 0.2 a cell, and oxygens on just one Si by +2.1 ± 0.4. Against the blank, whose HfO₂ itself opens about two bridges, they change by +1.0 ± 0.2 and −1.9 ± 0.4.\nThickness added to the stack with no layer: +2.77 ± 0.02 Å. The melt was held 2.62 Å taller, by an assumed 36.0 Å³ for each added cation with its oxygen, so this thickness mostly repeats an input.\nGap of the whole slab: 3.49 ± 0.04 eV, against 5.09 in the blank. It is r²SCAN's mean of 2.33 eV, plus the 1.16 eV that HSE06 adds in 4 of the cells.\nIn r²SCAN the highest filled state lies 95% on O, with 46% in the two unmelted outer layers. In r²SCAN the lowest empty state lies 63% on V, 25% on O, 9% on Ti, with 0% in the two unmelted outer layers. A state's shares are as our DFT code divides it among the atoms, and another division would give other shares.\nEnergy to take in a cation from TiO₂ (space group 136, relaxed in r²SCAN in VASP) and V₂O₅ (space group 59, relaxed in r²SCAN in VASP): +0.07 ± 0.03 eV. It includes what the fast quench leaves in the glass.\nr²SCAN's root mean square force on the melted atoms was 0.18 eV/Å before it relaxed them. The largest force left in a cell has a median of 0.10 eV/Å, and is at most 1.25.", "run_times": ["melt and quench of 2 cells with the learned potential PET-MAD, 64 runs (169 atoms): 1,965 to 6,290 s each on 4 vCPUs (AMD EPYC, Intel Xeon).", "r²SCAN relaxation in our DFT code, 128 runs (169 atoms): 113 to 1,026 s each on 16 vCPUs (AMD EPYC, Intel Xeon).", "HSE06 single point in our DFT code, 4 runs (169 atoms): 698 to 1,092 s each on 16 vCPUs (AMD EPYC, Intel Xeon)."]}